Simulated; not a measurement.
{"property": "formation energy and charge levels of a defect in a 2D semiconductor or insulator", "host": "monolayer GaS (GaSe type)", "formula": "GaS", "defect": "an adatom of Pt", "symbol": "Pt_ad", "series": ["Adatoms on monolayer GaS, with what is put in changing", "Monolayers with Pt as an adatom, with the host changing"], "method": "Plane-wave PAW DFT in our DFT code, on a free-standing monolayer that repeats only in its plane, with no symmetry and no vibrations. r²SCAN+rVV10 made 97 rough relaxations in a cell of 48 sites at one k-point, from different sites, remade bonds, random moves and net spins, and from the lowest neutral shapes among 120 relaxations in the learned potential PET-MAD and in another. r²SCAN+rVV10 relaxed the lowest few at each charge in the main cell of 144 sites at Γ, and HSE06, which has no dispersion here, relaxed the lowest few of those, and each charge's shape at the next. r²SCAN+rVV10 also tried HSE06's lowest. rev-vdW-DF2 relaxed only r²SCAN+rVV10's lowest, or failing that HSE06's. Each of these three functionals has its own lattice, which is held. Forces were brought under 0.025 eV/Å. The charges from −2 to +2 were tried. The screened hybrid is a single point on HSE06's structure. It is r²SCAN with a share of exact exchange that follows the sheet's calculated screening, from 15% at short range to 100% at long range. Spin–orbit coupling is only in the values that name it, which are single points with any moment along the normal. Each listed charge's lowest state in the main cell was tested by our DFT code's search for lower electronic states. A charged cell is corrected to a lone defect by our own form of the dielectric-slab correction (after Komsa and others, Phys. Rev. X 4, 031044), with r²SCAN+rVV10's static polarisabilities and the far atoms' potentials.", "lab_check_and_known_error": "This kind missed its lab check for levels, sites and ionisation energies, and passed it for the type of doping. The levels were measured by tunnelling in Mo and W dichalcogenides on substrates, while these sheets are free, and are themselves uncertain by 0.1 to 0.35 eV. With spin–orbit shifts added, HSE06's one-electron levels missed 21 measured depths by 0.30 eV on average (14% of the gap, against a mark of 10%), mostly by being shallower, and ordered 87% of clearly different pairs rightly. Its charge transition levels missed 12 by 0.29 eV (15%), the screened hybrid's by 0.27 (14%), and both ordered only 55% rightly. HSE06 had the measured type of doping in 24 of 26 cases, and the site, shape or spin in 10 of 14, some of them measured on thicker crystals, and two hosts' ionisation energies missed by 3% on average. Before doubtful measurements were set aside those were 25 of 29, 10 of 15 and, for three hosts, 6%. No formation energy was checked against a measurement. In r²SCAN+rVV10, and mostly in Mo and W dichalcogenides, a cell about twice as large moved formation energies and levels by 0.02 eV on average (under 1% of the mean energy or gap), though a shallow carrier's can move by 0.2. In that functional VASP repeated 49 formation energies to 0.02 eV on average (0.7% of their mean size), and 99 levels to under 0.01 eV (0.3% of the gap). In 59 cases from across this kind, a search with three times the starts found an HSE06 state that was over 0.1 eV lower (4% of a typical gap) at 10 of 195 charges, by up to 0.85 eV, though at none in a Mo or W dichalcogenide.", "definitions": "A defect counts as named while its guests stay near their sites and no other atom leaves its own by most of a bond. Other defects of the same atoms, such as swaps, weren't searched in full. Charge transition levels are thermodynamic, between the lowest shapes and spins found at each charge, and include the weakly screened energy of charging a sheet in vacuum. Of the band gaps, only the screened hybrid's and G₀W₀'s have that energy too, so a level just beyond another method's edge (a negative depth) can be inside a free sheet's gap. The screened hybrid's depths can be a few tenths of an eV too large, as its gap is mostly wider than G₀W₀'s and lacks spin–orbit coupling. A substrate or a dielectric would narrow the gap, and make donors and acceptors shallower. A carrier spreads over the cell if its mean weight on the outer half of the atoms is over 60% of that on all. A charge that is only such a carrier isn't counted, and a method that doesn't hold a charge has no value for its levels. A defect that is positive at mid-gap acts as a donor, and one that is negative as an acceptor, while a neutral one may still be a deep trap. There two charges are given where a level lies within 0.1 eV, and a neutral defect's spread carrier counts as given up. The screening length is 2π times the in-plane polarisability. One-electron levels are Kohn–Sham eigenvalues above that method's valence band, aligned by the far atoms with no charge correction. They're among the ten bands on either side of the last filled one, less those that spread over the cell. Without spin or spin–orbit coupling each holds two electrons. HSE06's solid reservoirs have r²SCAN+rVV10's cells, which are scaled to its own minimum unless they hold layers, chains or molecules. In a limit that is rich in one of the host's elements, the monolayer sets the other's, and no further compound is considered. A method in which the monolayer is unstable against its elements has no such limits. Heights count from the bent sheet, and nearest atoms are in Å from the defect's middle, with z along the normal. Moments are Hirshfeld's. A small v is a vacancy.", "notes": ["HSE06 suits metals poorly, so its formation energies that rest on metallic Pt are less sure, though the levels don't rest on that. In HSE06, r²SCAN+rVV10 and rev-vdW-DF2 that metal has a cohesion of about 4.9, 6.1 and 5.9 eV an atom.", "Pt_ad(-2) fits the model of its charge poorly, so its correction is less sure.", "In HSE06 the level to the charge +2 lies well inside the valence band, and isn't listed.", "In HSE06 the charge +1 is stable over less than 0.15 eV, which is within the method's error."], "host_values": {"lattice_constants_Å": {"HSE06": [3.598], "r²SCAN+rVV10": [3.577], "rev-vdW-DF2": [3.61]}, "bonds_in_HSE06_Å": {"Ga–S": [2.33], "Ga–Ga": [2.46]}, "band_gap_eV": {"HSE06": 3.24, "screened hybrid": 4.29, "r²SCAN+rVV10": 2.81, "rev-vdW-DF2": 2.43, "r²SCAN+rVV10 with spin–orbit coupling": 2.8, "G₀W₀ from r²SCAN, on HSE06's structure": 4.25}, "valence_band_from_the_vacuum_eV": {"HSE06": -6.78, "screened hybrid": -7.34, "r²SCAN+rVV10": -6.49, "rev-vdW-DF2": -6.45, "r²SCAN+rVV10 with spin–orbit coupling": -6.49}, "static_screening_length_in_r²SCAN+rVV10_Å": 32.8, "carriers_trapped_by_the_perfect_sheet": {"about": "In the same cells and methods, the sheet with no defect was searched for a pair of holes or of electrons that traps itself, from joined atoms and broken bonds, and in HSE06 for a single carrier, from a few distortions. A positive depth means that they are lower trapped than in the band, and a negative one that the state is metastable. No barrier to trapping was calculated, and none of this was checked against a measurement.", "states": [{"carriers": "two electrons", "structure_in_HSE06": "Of the host's atoms, these have drawn together: Ga–Ga from 4.36 to 2.71 Å. Of the host's atoms, these have drawn apart: Ga–S from 2.33 to 3.26 Å and Ga–S from 2.33 to 3.27 Å.", "transition": "(0/-2)", "below_the_conduction_band_eV": {"HSE06": -0.64, "screened hybrid": -0.13, "r²SCAN+rVV10": -0.77}}, {"carriers": "a hole", "structure_in_HSE06": "No bond is made or broken. The largest moment is 0.12 μB, on Ga.", "transition": "(+1/0)", "above_the_valence_band_eV": {"HSE06": -0.27, "screened hybrid": 0.25}}, {"carriers": "two holes", "structure_in_HSE06": "Of the host's atoms, these have drawn apart: Ga–Ga from 2.46 to 4.32 Å.", "transition": "(+2/0)", "above_the_valence_band_eV": {"HSE06": -0.43, "screened hybrid": 0.01, "r²SCAN+rVV10": -0.83}}]}, "formation_energy_eV_per_formula_unit": {"HSE06": -1.55, "r²SCAN+rVV10": -1.46, "rev-vdW-DF2": -1.28}}, "formation_energy_when_neutral_eV": {"from fcc Pt": {"HSE06": 1.88, "r²SCAN+rVV10": 2.43, "rev-vdW-DF2": 2.15}}, "energy_released_as_the_free_neutral_atom_joins_the_sheet_eV": {"HSE06": 2.98, "r²SCAN+rVV10": 3.68, "rev-vdW-DF2": 3.75}, "charge_with_the_Fermi_level_at_mid_gap": {"HSE06": "0", "screened hybrid": "0", "r²SCAN+rVV10": "0", "rev-vdW-DF2": "0"}, "charges_stable_within_the_gap": {"HSE06": [1, 0, -1], "screened hybrid": [1, 0, -1, -2]}, "charge_transition_levels": [{"transition": "(+1/0)", "from_the_vacuum_eV": {"HSE06": -6.7, "screened hybrid": -6.74, "r²SCAN+rVV10": -6.55, "rev-vdW-DF2": -6.62, "r²SCAN+rVV10 with spin–orbit coupling": -6.52}, "above_the_valence_band_eV": {"HSE06": 0.08, "screened hybrid": 0.6, "r²SCAN+rVV10": -0.06, "rev-vdW-DF2": -0.18, "r²SCAN+rVV10 with spin–orbit coupling": -0.03}, "below_the_conduction_band_eV": {"HSE06": 3.16, "screened hybrid": 3.69, "r²SCAN+rVV10": 2.86, "rev-vdW-DF2": 2.61, "r²SCAN+rVV10 with spin–orbit coupling": 2.83}}, {"transition": "(0/-1)", "from_the_vacuum_eV": {"HSE06": -4.05, "screened hybrid": -4.11, "r²SCAN+rVV10": -4.14, "rev-vdW-DF2": -4.27, "r²SCAN+rVV10 with spin–orbit coupling": -4.14}, "above_the_valence_band_eV": {"HSE06": 2.72, "screened hybrid": 3.22, "r²SCAN+rVV10": 2.35, "rev-vdW-DF2": 2.18, "r²SCAN+rVV10 with spin–orbit coupling": 2.36}, "below_the_conduction_band_eV": {"HSE06": 0.52, "screened hybrid": 1.07, "r²SCAN+rVV10": 0.45, "rev-vdW-DF2": 0.25, "r²SCAN+rVV10 with spin–orbit coupling": 0.45}}, {"transition": "(-1/-2)", "from_the_vacuum_eV": {"HSE06": -3.37, "screened hybrid": -3.39, "r²SCAN+rVV10": -3.39, "rev-vdW-DF2": -3.63, "r²SCAN+rVV10 with spin–orbit coupling": -3.39}, "above_the_valence_band_eV": {"HSE06": 3.41, "screened hybrid": 3.94, "r²SCAN+rVV10": 3.11, "rev-vdW-DF2": 2.82, "r²SCAN+rVV10 with spin–orbit coupling": 3.1}, "below_the_conduction_band_eV": {"HSE06": -0.17, "screened hybrid": 0.35, "r²SCAN+rVV10": -0.3, "rev-vdW-DF2": -0.39, "r²SCAN+rVV10 with spin–orbit coupling": -0.3}}], "agreement_of_the_methods": "HSE06, r²SCAN+rVV10 and rev-vdW-DF2 agree on the sign of the formation energy from the elements, and span 0.55 eV, or 23% of the largest. HSE06, screened hybrid, r²SCAN+rVV10 and rev-vdW-DF2 agree on its charge at mid-gap. From the vacuum, the 4 functionals' (+1/0) levels span 0.19 eV, or 6% of HSE06's gap. From the vacuum, the 4 functionals' (0/-1) levels span 0.22 eV, or 7% of HSE06's gap. From the vacuum, the 4 functionals' (-1/-2) levels span 0.26 eV, or 8% of HSE06's gap.", "states": [{"charge": 1, "method": "HSE06", "net_spin_μB": 1, "structure": "One S lies 0.82 Å outwards and 0.61 Å sideways from a site of S, with 1 Pt at 2.15 Å and 1 Ga at 2.34 Å. From it, that site's other neighbours are 2 Ga at 3.30 Å. One Pt lies 0.28 Å beyond the sheet's outer plane of atoms, with 3 S at 2.15 and 2.52 (×2) Å and 2 Ga at 2.47 Å.", "largest_moments_μB": ["S 0.48", "Pt 0.32"], "Bader_charges_e": ["S -0.36", "Pt -0.17"], "one_electron_levels_in_the_gap_eV": {"HSE06": ["2.71: up, empty, 50% on Ga, 35% on S, 15% on Pt", "3.02: up, empty, 63% on Ga, 31% on S, 7% on Pt", "1.32: down, empty, 60% on S, 28% on Pt, 12% on Ga", "2.76: down, empty, 51% on Ga, 35% on S, 14% on Pt", "3.08: down, empty, 63% on Ga, 32% on S, 6% on Pt"], "r²SCAN+rVV10 with spin–orbit coupling": ["0.74: empty", "2.17: empty", "2.22: empty", "2.54: empty", "2.58: empty", "2.62: empty", "2.77 (×2): empty"]}, "charge_correction_eV": 0.78, "nearest_atoms": ["S 0.00 -1.04 3.16", "Pt 0.00 1.04 2.59", "Ga 0.00 -2.59 1.41", "Ga 2.00 0.70 1.18", "Ga -1.99 0.70 1.18", "S 1.78 2.81 2.35", "S -1.78 2.81 2.35", "Ga 0.00 3.86 1.19", "S -1.86 -3.64 2.34", "S 1.86 -3.64 2.34"], "next_states_found": [{"higher_by_eV": {"HSE06": 0.11}, "net_spin_μB": 1, "structure": "One Pt lies 0.64 Å beyond the sheet's outer plane of atoms, in a hollow, with 2 S at 2.22 Å and 1 Ga at 2.37 Å. Of the host's atoms, these have drawn apart: Ga–S from 2.33 to 3.10 Å (×2)."}]}, {"charge": 0, "method": "HSE06", "net_spin_μB": 0, "structure": "One Pt lies 0.29 Å beyond the sheet's outer plane of atoms, in a hollow, with 2 S at 2.27 Å and 3 Ga at 2.30 and 2.94 (×2) Å. Of the host's atoms, these have drawn apart: Ga–S from 2.33 to 3.31 Å (×2). The sheet bends by 0.1 Å across the cell.", "Bader_charges_e": ["Pt -0.27"], "one_electron_levels_in_the_gap_eV": {"HSE06": ["0.04 (×2): filled, 61% on S, 32% on Ga, 6% on Pt", "2.67: empty, 69% on Ga, 30% on S"], "r²SCAN+rVV10 with spin–orbit coupling": ["0.04 (×2): filled", "0.24 (×2): filled", "2.19 (×2): empty"]}, "nearest_atoms": ["Pt 0.00 0.00 2.70", "S 1.07 2.00 2.79", "S -1.20 -1.93 2.79", "Ga 1.37 -0.79 1.04", "Ga -0.76 2.56 1.46", "Ga -2.59 -0.62 1.46", "S -2.67 1.54 2.42", "S 3.01 -1.74 2.32"]}, {"charge": -1, "method": "HSE06", "net_spin_μB": 1, "structure": "One Pt lies 0.25 Å beyond the sheet's outer plane of atoms, in a hollow, with 2 S at 2.26 Å and 3 Ga at 2.36, 2.80 and 2.96 Å. Of the host's atoms, these have drawn apart: Ga–S from 2.33 to 3.16 Å and Ga–S from 2.33 to 3.60 Å. The sheet bends by 0.2 Å across the cell.", "largest_moments_μB": ["Ga 0.30", "Ga 0.09", "Ga 0.09", "S 0.06", "S 0.06", "Ga 0.05"], "Bader_charges_e": ["Pt -0.28"], "one_electron_levels_in_the_gap_eV": {"HSE06": ["0.05: up, filled, 62% on S, 33% on Ga, 5% on Pt", "0.13: up, filled, 55% on S, 34% on Ga, 11% on Pt", "0.19: up, filled, 49% on S, 32% on Pt, 19% on Ga", "1.85: up, filled, 65% on Ga, 33% on S", "0.00: down, filled, 63% on S, 34% on Ga", "0.06 (×2): down, filled, 60% on S, 32% on Ga, 8% on Pt", "0.15: down, filled, 52% on S, 34% on Ga, 14% on Pt", "0.21: down, filled, 50% on S, 29% on Pt, 21% on Ga", "2.88: down, empty, 65% on Ga, 34% on S"], "r²SCAN+rVV10 with spin–orbit coupling": ["0.04 (×2): filled", "0.07 (×2): filled", "0.20 (×2): filled", "0.49 (×2): filled", "1.64: filled", "2.39: empty"]}, "charge_correction_eV": 0.77, "nearest_atoms": ["Pt 0.00 0.00 2.68", "S 1.21 -1.90 2.92", "S -1.09 1.99 2.75", "Ga -1.21 -1.16 1.02", "Ga 2.48 -0.55 1.49", "Ga 0.71 2.59 1.44", "S 2.64 1.63 2.41", "S -3.05 -1.67 2.37"]}, {"charge": -2, "method": "HSE06", "net_spin_μB": 0, "structure": "One Pt lies 0.27 Å beyond the sheet's outer plane of atoms, in a hollow, with 2 S at 2.27 and 2.29 Å and 3 Ga at 2.40, 2.84 and 2.86 Å. Of the host's atoms, these have drawn together: Ga–Ga from 3.60 to 2.49 Å. Of the host's atoms, these have drawn apart: Ga–S from 2.33 to 3.10 Å, Ga–S from 2.33 to 3.18 Å and Ga–S from 2.33 to 3.62 Å. The sheet bends by 0.2 Å across the cell.", "Bader_charges_e": ["Pt -0.30"], "one_electron_levels_in_the_gap_eV": {"HSE06": ["0.06: filled, 57% on S, 29% on Ga, 14% on Pt", "0.17: filled, 53% on S, 27% on Ga, 21% on Pt", "0.22: filled, 65% on S, 34% on Ga", "0.27: filled, 47% on S, 34% on Ga, 18% on Pt", "0.39: filled, 47% on S, 38% on Pt, 15% on Ga", "1.65: filled, 63% on Ga, 35% on S"], "r²SCAN+rVV10 with spin–orbit coupling": ["0.03 (×4): filled", "0.09 (×2): filled", "0.17 (×2): filled", "0.23 (×2): filled", "0.36 (×2): filled", "0.68 (×2): filled", "1.57 (×2): filled"]}, "charge_correction_eV": 3.1, "nearest_atoms": ["Pt 0.00 0.00 2.73", "S -1.14 1.96 2.79", "S 1.23 -1.91 2.95", "Ga -1.23 -1.22 1.06", "Ga 2.49 -0.62 1.51", "Ga 0.67 2.46 1.45", "S 2.65 1.58 2.42", "Ga 0.21 -3.23 1.27", "S -3.12 -1.69 2.39"]}], "lowest_neutral_shapes_of_the_search": [{"method": "r²SCAN+rVV10, roughly, in the small cell", "above_the_lowest_eV": 0.0, "net_spin_μB": 0, "structure": "One Pt lies 0.13 Å beyond the sheet's outer plane of atoms, in a hollow, with 2 S at 2.27 Å and 3 Ga at 2.29 and 2.75 (×2) Å. Of the host's atoms, these have drawn apart: Ga–S from 2.33 to 3.30 Å (×2)."}, {"method": "r²SCAN+rVV10, roughly, in the small cell", "above_the_lowest_eV": 1.21, "net_spin_μB": 0, "structure": "One Pt lies 1.94 Å beyond the sheet's outer plane of atoms, in line with a site of S along the normal, with 1 S at 2.07 Å."}], "run_times": ["r²SCAN+rVV10 single point in our DFT code (48 atoms): 14 s on 4 vCPUs (AMD EPYC).", "r²SCAN+rVV10 rough relaxations of the search, up to eight in turn, in our DFT code, 18 runs (49 atoms): 35 to 862 s each on 4 vCPUs (AMD EPYC 9755).", "relaxations with a learned potential, and not DFT (49 atoms): 5 s on one shared H100.", "relaxations with the learned potential PET-MAD, and not DFT (49 atoms): 135 s on 16 vCPUs (AMD EPYC).", "r²SCAN+rVV10 single point in our DFT code, 7 runs (144 to 145 atoms): 40 to 257 s each on 16 vCPUs (AMD EPYC, AMD EPYC 9755, Intel Xeon 6975P-C).", "r²SCAN+rVV10 relaxation in our DFT code, 10 runs (145 atoms): 165 to 737 s each on 16 vCPUs (AMD EPYC 9755, Intel Xeon 6975P-C, Intel Xeon Platinum 8375C).", "HSE06 single point in our DFT code (144 atoms): 14 s on one H200.", "HSE06 relaxation in our DFT code, 16 runs (145 atoms): 14 to 42 s each on one H100.", "HSE06 search for a lower electronic state in our DFT code, 5 runs (145 atoms): 35 to 43 s each on one H100.", "r²SCAN+rVV10 search for a lower electronic state in our DFT code, in which at least one calculation stopped for want of memory, 2 runs (145 atoms): 342 to 678 s each on 16 vCPUs (Intel Xeon 6975P-C, Intel Xeon Platinum 8375C).", "r²SCAN+rVV10 search for a lower electronic state in our DFT code, 2 runs (145 atoms): 17 to 18 s each on one H100.", "screened hybrid single point in our DFT code (144 atoms): 36 s on one H200.", "screened hybrid single point with a search for a lower electronic state in our DFT code, 5 runs (145 atoms): 69 to 162 s each on one H100.", "rev-vdW-DF2 single point in our DFT code (144 atoms): 43 s on 16 vCPUs (AMD EPYC).", "rev-vdW-DF2 relaxation with a search for a lower electronic state in our DFT code, 5 runs (145 atoms): 134 to 368 s each on 16 vCPUs (AMD EPYC 9755, Intel Xeon 6975P-C).", "r²SCAN+rVV10 spin–orbit single point in our DFT code (144 atoms): 14 s on one H200.", "r²SCAN+rVV10 spin–orbit single point with a search for a lower electronic state in our DFT code, 5 runs (145 atoms): 24 to 45 s each on one H100.", "r²SCAN+rVV10 search for a lower electronic state in our DFT code, 3 runs (145 atoms): 543 to 602 s each on 16 vCPUs (AMD EPYC 9755, Intel Xeon 6975P-C)."]}